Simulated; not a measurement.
{"material": "amorphous SiO₂/largely crystalline HfO₂ with an oxide layer of 50% Dy and 50% Gd, at 3.6×10¹⁴ cations/cm²", "family": "thinner and thicker dipole layers between amorphous silica and largely crystalline hafnia", "design": {"dopant": "Dy", "codopant": "Gd", "share": 50, "cations": 4}, "added_cations_1e14_per_cm2": {"Dy": 1.81, "Gd": 1.81}, "method": "Learned potentials made this structure. NEP89 quenched the two films, and PET-MAD relaxed them, and then, with every mass set to 25 u, melted the middle of the stack at 5000 K, held it at 3200 K for 4.5 ps, cooled it to 1400 K in 9 ps and then to 100 K, and relaxed it. r²SCAN in VASP at 420 eV (PAW, Γ point, dipole correction) then relaxed it for up to 12 steps, towards 0.12 eV/Å. Atoms tagged 0 stayed where the potentials put them, and those tagged 2 moved as one body. A threshold shift is the vacuum step of a blank, which is the same stack with a layer of HfO₂, less this stack's. The learned potential is poor for open 4f shells, so it melted Y in place of Dy, and only the DFT relaxation tells the two apart. There Dy is trivalent, with its 4f electrons held in the core, so their levels are left out of the gap. The learned potential is poor for open 4f shells, so it melted Y in place of Gd, and only the DFT relaxation tells the two apart. There Gd is trivalent, with its 4f electrons held in the core, so their levels are left out of the gap. Our DFT code has no PAW file of Eu, Gd or Yb with 4f in the core, so VASP calculated these cells. The undoped ones are our DFT code's. The blank's layer has as many cations as this one. What HSE06 adds to the blank is taken from a blank with eight. No cell was tested for whether bonds still join the silica to the hafnia.", "check_against_measurements": "At this dose the method failed its check. With La, Al and Y, mean shifts from the blank were 0.165 V off, where predicting no shift gives 0.166, though the three came out in the measured order. From the stack with no layer, which wasn't the check's zero, they were 0.05 V off. The measured values were interpolated or scaled from other doses, and the other elements and quantities are unchecked at this one. Measured with Dy alone, in other stacks: about −0.25 V from a 1 nm cap, of which an unknown share reached the interface (Van Elshocht et al., Journal of Vacuum Science and Technology B 27, 209, 2009). Measured with Gd alone, in other stacks: about −0.35 V from a cap of unknown dose, though +0.11 V without the gate's silicon overlayer (Caraveo-Frescas et al., Applied Physics Letters, 2012).", "limits": "There is no silicon channel, gate metal or fixed charge, and the layer was put at the interface by hand. The potentials have no explicit long-range electrostatics. PET-MAD's energies favour large dipoles more than r²SCAN's do, so it probably exaggerates differences between layers. The slab's free faces can set its gap. The melt's height is fixed by an assumed volume for each oxide, which the added thickness mostly repeats.", "note": "This is one small glass. Its step scatters from glass to glass by 0.6 to 1.2 V, depending on the layer, so only the mean of many is a prediction. A state's shares are of its weight inside VASP's PAW spheres, and another division would give other shares.", "caution": "Some of these results are doubtful; see the notes after them.", "zero_of_the_shifts": "The blank only adds HfO₂ to HfO₂, which should shift nothing, yet its vacuum step lies 0.21 ± 0.05 V from that of the stack with no layer, for an unknown cause. So the zero of these shifts is unsure by about that much, and those from the blank were mostly more negative than the measured ones.", "threshold_shift_of_all_cells_V": {"mean": -0.305, "standard_error": 0.072, "cells": 127, "mean_from_the_stack_with_no_layer": -0.09}, "r2SCAN": {"vacuum_step_hafnia_less_silica_eV": -1.556, "slab_gap_eV": 3.949, "highest_filled_state_shares": {"O": 0.94, "Si": 0.0, "Hf": 0.06, "Gd": 0.0, "Dy": 0.0}, "lowest_empty_state_shares": {"O": 0.15, "Si": 0.0, "Hf": 0.82, "Gd": 0.0, "Dy": 0.03}, "threshold_shift_V": -0.146, "largest_force_left_eV_per_angstrom": 0.084, "dopants": {"Dy": {"effective_coordination_number": 5.17, "oxygen_bond_angstrom": 2.221, "share_of_its_oxygens_on_Si": 0.33, "share_of_its_oxygens_on_Hf": 0.75}, "Gd": {"effective_coordination_number": 5.18, "oxygen_bond_angstrom": 2.309, "share_of_its_oxygens_on_Si": 0.17, "share_of_its_oxygens_on_Hf": 0.83}}, "Si_O_Si_bridges": 46, "oxygens_on_one_Si": 4, "O_O_bonds": 0}, "structure_from_the_learned_potentials": {"cell_angstrom": [10.5, 10.5, 28.0], "elements": "O Si Si O O Si Si O O Si O O Si O O O O O Si O O O O O O O O O Si O O Si O O O Si Si O O O Si O O O Si O O Si O O Si Si Si O Si O O O O Si O O Si Si Si O Si Si O O O O O O Hf O Hf Hf O O O O Hf Hf O Hf O O O O O O Hf Hf O O Hf Hf O O Hf O O Hf Hf O O O O Hf Hf O O Hf O O Hf O O O O O Hf O O Hf O Hf O Hf O O O O Hf O O O Hf O O O O Hf O Gd Gd O O Dy O O Dy O", "tags": "0111010000010110100011110101010100000000111101111010001110010101110110011122112221212211122212112211221222211112112111221212121112222212112211211111111111", "positions_angstrom": [[0.079, 10.281, 7.711], [7.897, 2.965, 11.519], [6.966, 5.649, 10.749], [0.737, 3.934, 9.898], [1.404, 2.57, 7.507], [6.586, 3.276, 9.1], [5.028, 10.358, 7.075], [2.867, 2.865, 5.397], [10.083, 4.404, 7.73], [9.795, 4.608, 6.119], [2.537, 8.238, 8.479], [7.896, 2.785, 9.919], [1.362, 2.436, 5.885], [9.176, 8.409, 11.805], [4.815, 0.3, 11.117], [9.0, 10.304, 5.552], [7.927, 6.838, 10.262], [5.268, 10.115, 8.654], [1.043, 3.939, 8.307], [8.203, 4.44, 5.768], [8.762, 9.148, 9.266], [5.696, 6.213, 11.517], [1.456, 1.941, 11.38], [0.74, 8.933, 10.277], [4.459, 1.349, 6.771], [10.349, 0.143, 12.26], [0.972, 0.906, 5.495], [4.504, 8.191, 10.253], [0.024, 10.211, 6.073], [2.13, 4.438, 11.969], [4.045, 9.175, 6.542], [5.147, 1.871, 11.289], [6.815, 3.069, 7.551], [0.403, 8.743, 5.552], [2.076, 5.134, 7.912], [9.358, 0.05, 8.763], [3.682, 5.298, 8.134], [0.218, 3.483, 5.358], [10.279, 6.094, 5.669], [7.656, 1.917, 5.432], [4.259, 6.71, 10.906], [10.123, 6.884, 14.718], [7.766, 4.616, 11.822], [3.937, 2.545, 12.096], [0.621, 7.326, 6.292], [3.894, 5.607, 9.719], [6.574, 2.198, 12.077], [5.316, 9.567, 10.188], [6.781, 9.226, 10.815], [2.228, 7.192, 6.081], [0.165, 9.103, 11.82], [4.264, 2.882, 6.243], [7.805, 0.562, 6.297], [8.265, 0.832, 7.842], [10.42, 1.467, 11.357], [5.324, 2.517, 9.789], [6.526, 4.86, 9.417], [6.435, 10.212, 6.293], [4.238, 3.925, 7.5], [0.966, 5.108, 11.012], [4.31, 6.599, 7.38], [1.216, 6.451, 10.143], [3.308, 7.849, 7.09], [2.373, 2.855, 12.376], [1.143, 7.772, 9.187], [9.914, 1.046, 9.89], [7.058, 3.302, 5.98], [8.139, 8.411, 10.558], [3.244, 6.82, 12.088], [5.545, 3.432, 5.363], [0.199, 7.421, 7.877], [8.206, 8.146, 16.632], [9.241, 4.139, 14.959], [7.146, 5.168, 17.222], [4.196, 3.711, 21.116], [0.314, 3.714, 22.59], [4.76, 10.06, 16.446], [3.234, 6.992, 16.522], [5.611, 5.466, 20.633], [3.082, 5.461, 20.828], [2.756, 0.21, 22.638], [4.609, 1.668, 17.024], [6.859, 1.96, 22.216], [0.733, 5.184, 18.612], [8.333, 5.461, 20.828], [6.86, 8.96, 22.216], [6.492, 10.268, 17.835], [2.543, 7.994, 14.991], [1.843, 1.454, 16.47], [8.005, 7.21, 22.64], [5.565, 3.714, 22.588], [5.609, 1.964, 20.631], [8.67, 3.858, 17.137], [1.611, 8.959, 22.218], [7.294, 6.342, 14.325], [7.389, 2.62, 17.961], [1.61, 5.46, 22.218], [4.197, 7.211, 21.117], [1.437, 7.061, 17.776], [9.441, 7.467, 18.874], [1.61, 1.96, 22.216], [0.314, 0.214, 22.589], [1.472, 0.552, 18.803], [9.448, 3.711, 21.116], [9.446, 7.213, 21.116], [0.314, 7.216, 22.592], [0.36, 1.965, 20.632], [9.854, 2.272, 16.611], [9.145, 10.462, 18.899], [7.765, 8.746, 18.589], [5.384, 5.5, 18.488], [3.083, 8.96, 20.828], [10.15, 5.402, 16.977], [6.642, 6.831, 16.097], [8.006, 0.21, 22.639], [1.876, 3.733, 17.985], [5.909, 1.607, 18.554], [9.638, 3.961, 18.972], [2.755, 7.208, 22.641], [3.082, 1.963, 20.827], [3.907, 6.899, 18.855], [8.332, 8.962, 20.828], [10.126, 7.483, 16.644], [2.756, 3.71, 22.642], [2.228, 5.463, 15.517], [9.446, 0.212, 21.115], [1.88, 2.579, 13.867], [2.888, 1.92, 18.149], [0.301, 9.454, 16.529], [4.195, 0.212, 21.115], [5.564, 0.215, 22.589], [0.361, 5.466, 20.634], [8.332, 1.962, 20.826], [5.564, 7.214, 22.592], [8.98, 5.572, 13.718], [0.361, 8.964, 20.632], [4.09, 0.403, 19.087], [3.118, 9.212, 17.086], [6.861, 5.46, 22.218], [5.611, 8.964, 20.633], [6.509, 7.256, 18.451], [4.532, 3.575, 18.959], [8.006, 3.71, 22.64], [10.444, 0.653, 17.544], [4.822, 5.746, 16.567], [1.116, 3.495, 15.647], [1.996, 10.061, 14.78], [5.222, 8.179, 15.922], [1.149, 8.667, 12.98], [2.04, 8.956, 18.866], [9.354, 2.519, 12.04], [10.431, 5.54, 12.195], [1.79, 6.597, 13.58], [4.007, 0.056, 14.771]]}, "structure_after_r2SCAN": {"cell_angstrom": [10.5, 10.5, 28.0], "elements": "O Si Si O O Si Si O O Si O O Si O O O O O Si O O O O O O O O O Si O O Si O O O Si Si O O O Si O O O Si O O Si O O Si Si Si O Si O O O O Si O O Si Si Si O Si Si O O O O O O Hf O Hf Hf O O O O Hf Hf O Hf O O O O O O Hf Hf O O Hf Hf O O Hf O O Hf Hf O O O O Hf Hf O O Hf O O Hf O O O O O Hf O O Hf O Hf O Hf O O O O Hf O O O Hf O O O O Hf O Gd Gd O O Dy O O Dy O", "tags": "0111010000010110100011110101010100000000111101111010001110010101110110011122112221212211122212112211221222211112112111221212121112222212112211211111111111", "positions_angstrom": [[0.079, 10.281, 7.711], [8.011, 2.891, 11.495], [7.062, 5.615, 10.793], [0.732, 3.902, 9.887], [1.404, 2.57, 7.507], [6.683, 3.268, 9.104], [5.028, 10.358, 7.075], [2.867, 2.865, 5.397], [10.083, 4.404, 7.73], [9.795, 4.608, 6.119], [2.537, 8.238, 8.479], [8.01, 2.759, 9.891], [1.362, 2.436, 5.885], [9.191, 8.559, 11.839], [4.843, 0.265, 11.124], [9.0, 10.304, 5.552], [8.03, 6.829, 10.387], [5.268, 10.115, 8.654], [1.043, 3.939, 8.307], [8.203, 4.44, 5.768], [8.783, 9.127, 9.249], [5.753, 6.149, 11.521], [1.578, 1.933, 11.23], [0.777, 8.877, 10.313], [4.459, 1.349, 6.771], [10.663, 0.124, 12.32], [0.972, 0.906, 5.495], [4.575, 8.137, 10.216], [0.024, 10.211, 6.073], [2.181, 4.392, 11.93], [4.045, 9.175, 6.542], [5.248, 1.824, 11.264], [6.815, 3.069, 7.551], [0.403, 8.743, 5.552], [2.076, 5.134, 7.912], [9.358, 0.05, 8.763], [3.682, 5.298, 8.134], [0.218, 3.483, 5.358], [10.279, 6.094, 5.669], [7.656, 1.917, 5.432], [4.329, 6.666, 10.889], [10.284, 6.612, 14.74], [7.849, 4.532, 11.828], [4.057, 2.573, 12.029], [0.621, 7.326, 6.292], [3.949, 5.561, 9.71], [6.692, 2.101, 12.035], [5.344, 9.54, 10.174], [6.811, 9.22, 10.796], [2.228, 7.192, 6.081], [0.25, 9.053, 11.87], [4.264, 2.882, 6.243], [7.805, 0.562, 6.297], [8.265, 0.832, 7.842], [10.56, 1.407, 11.357], [5.438, 2.474, 9.773], [6.651, 4.85, 9.435], [6.435, 10.212, 6.293], [4.238, 3.925, 7.5], [1.007, 5.072, 10.982], [4.31, 6.599, 7.38], [1.243, 6.409, 10.112], [3.308, 7.849, 7.09], [2.48, 2.804, 12.278], [1.154, 7.748, 9.189], [9.933, 0.952, 9.95], [7.058, 3.302, 5.98], [8.187, 8.429, 10.579], [3.279, 6.783, 12.034], [5.545, 3.432, 5.363], [0.199, 7.421, 7.877], [8.419, 7.905, 16.598], [9.358, 3.903, 14.927], [7.406, 4.95, 17.18], [4.456, 3.42, 21.019], [0.574, 3.423, 22.493], [5.009, 9.811, 16.367], [3.478, 6.754, 16.428], [5.871, 5.175, 20.536], [3.342, 5.17, 20.731], [3.016, -0.081, 22.542], [4.816, 1.39, 16.953], [7.12, 1.669, 22.119], [0.995, 4.902, 18.544], [8.593, 5.17, 20.731], [7.12, 8.669, 22.119], [6.731, 10.02, 17.767], [2.81, 7.757, 14.892], [2.047, 1.192, 16.398], [8.265, 6.918, 22.543], [5.825, 3.423, 22.491], [5.869, 1.673, 20.534], [8.897, 3.604, 17.07], [1.871, 8.668, 22.121], [7.447, 6.159, 14.278], [7.591, 2.372, 17.844], [1.87, 5.169, 22.122], [4.457, 6.92, 21.02], [1.692, 6.786, 17.716], [9.676, 7.18, 18.784], [1.87, 1.669, 22.119], [0.575, -0.077, 22.492], [1.71, 0.27, 18.721], [9.708, 3.42, 21.019], [9.707, 6.922, 21.019], [0.574, 6.924, 22.495], [0.62, 1.674, 20.536], [10.082, 2.019, 16.578], [9.385, 10.189, 18.827], [7.965, 8.512, 18.527], [5.642, 5.237, 18.411], [3.343, 8.669, 20.731], [10.428, 5.104, 16.908], [6.862, 6.605, 16.072], [8.266, -0.081, 22.542], [2.13, 3.445, 17.945], [6.125, 1.373, 18.468], [9.892, 3.688, 18.895], [3.015, 6.917, 22.544], [3.342, 1.672, 20.73], [4.161, 6.638, 18.799], [8.592, 8.671, 20.731], [10.328, 7.206, 16.672], [3.016, 3.419, 22.545], [2.47, 5.255, 15.459], [9.706, -0.079, 21.018], [2.002, 2.427, 13.747], [3.114, 1.628, 18.073], [0.527, 9.156, 16.544], [4.456, -0.079, 21.018], [5.824, -0.076, 22.492], [0.622, 5.174, 20.537], [8.593, 1.671, 20.729], [5.824, 6.923, 22.495], [9.115, 5.371, 13.726], [0.621, 8.673, 20.535], [4.333, 0.117, 18.998], [3.334, 9.004, 16.97], [7.121, 5.169, 22.121], [5.871, 8.673, 20.536], [6.732, 7.012, 18.391], [4.801, 3.284, 18.88], [8.266, 3.419, 22.544], [10.68, 0.389, 17.485], [5.065, 5.504, 16.52], [1.321, 3.277, 15.602], [2.219, 9.839, 14.747], [5.425, 7.92, 15.887], [1.157, 8.465, 13.024], [2.306, 8.684, 18.775], [9.463, 2.439, 12.036], [10.469, 5.467, 12.161], [1.898, 6.414, 13.566], [4.271, -0.192, 14.694]]}, "notes_on_the_results": {"known_limit": "Where our DFT code holds a lanthanide's 4f shell in the core, it uses pslibrary's PAW files with an added f projector. That projector was set by agreement with VASP, so a repeat in VASP isn't wholly independent. "}, "run_times": ["melt and quench of 2 cells with the learned potential PET-MAD, 64 runs (154 atoms): 1,922 to 4,210 s each on 4 vCPUs (AMD EPYC, Intel Xeon).", "r²SCAN relaxation in VASP, 128 runs (154 atoms): 624 to 10,352 s each on 16 vCPUs (AMD EPYC, Intel Xeon).", "HSE06 single point in VASP, 4 runs (154 atoms): 999 to 1,909 s each on 16 vCPUs (AMD EPYC, Intel Xeon)."]}